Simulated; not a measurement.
{"formula": "WGeAs", "space_group": "C2/m", "property": "plasma frequency and Fermi velocity", "method": {"name": "r²SCAN", "program": "The DFT code and BoltzTraP2 26.3.1", "known_error": "In our tests on 28 metals, its plasma frequencies missed the measured ones by 13% in the median and were mostly too high, most of all in the magnets Fe and FeSn, at 1.7 and 2.6 times the measured."}, "notes": ["BoltzTraP2 interpolated the bands from 4285 irreducible k-points. The sums over the Fermi surface are at 300 K, without spin–orbit coupling. The plasma frequency is Drude's, unscreened. All electrons are taken to have one mean free path λ, which isn't calculated. Correlations that make electrons heavier are left out."], "caution": "Some of these results are doubtful; see the notes after them.", "structure": {"cell": {"a": 9.225, "b": 3.304, "c": 7.683, "beta": 120.16}, "sites": [["W", "4i", 0.1542, 0, 0.2008], ["Ge", "4i", 0.3944, 0, 0.1], ["As", "4i", 0.1438, 0, 0.5348]], "relaxed_in": "r²SCAN", "starting_structure": "a calculated one from the Materials Project"}, "values": {"plasma_frequency_eV": 1.45, "rms_fermi_velocity_1e5_m_per_s": 3.45, "resistivity_times_mean_free_path_1e-16_ohm_m2": 89.1, "lowest_plasma_frequency_eV": 1.11, "highest_plasma_frequency_eV": 1.75, "resistivity_times_mean_free_path_along_best_axis_1e-16_ohm_m2": 64.9, "resistivity_times_mean_free_path_along_worst_axis_1e-16_ohm_m2": 141}, "ground_state": {"method": "r²SCAN", "program": "dft", "energy_above_hull_meV_per_atom": 48, "magnetic_order": "none"}, "notes_on_the_results": {"notes": ["The plasma frequency is 1.75 eV at 3° from the normal to the bc plane, 1.42 along b and 1.11 at 3° from c, with a root mean square of 1.45. On their own k-mesh, these sums have 0.11 states per eV and atom at the Fermi level.", "The resistivity times λ is 64.9 × 10⁻¹⁶ Ω m² at 5° from the normal to the bc plane, 89.5 along b and 141 at 5° from c, with a harmonic mean of 89.1.", "In this method it has few carriers, whose number rests on a slight overlap of the bands, so these figures are only rough."]}, "run_times": {"this_property": ["r²SCAN single point with band energies, 8 runs (6 atoms, 480 k-points): from 7 s (bands at 320 k-points) to 22 s (bands at 2,142 k-points) on 16 vCPUs (AMD EPYC), summing to 1.7 min.", "BoltzTraP2, band interpolation and Boltzmann transport, 3 runs (6 atoms, 4 bands): from 3 s (221 irreducible k-points) to 12 s (1,566 irreducible k-points) on 4 vCPUs (AMD EPYC), summing to 19 s.", "BoltzTraP2, band interpolation and Boltzmann transport (6 atoms, 4 bands, 4,285 irreducible k-points): 36 s on 32 vCPUs (Intel Xeon).", "Together these used 48 vCPU-minutes."]}}